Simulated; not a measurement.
{"formula": "K2BaSrI6", "space_group": "R3", "property": "Bader charges", "method": {"name": "r²SCAN+rVV10, with Bader's analysis of the density", "program": "our DFT code", "known_error": "In our tests on over 100 crystals, our DFT code's and VASP's mean charges of an element differed by 0.01 e in the median, and by about 0.3 e at most, in perchlorates, where our DFT code's match a calculation with all the electrons."}, "notes": ["A Bader charge is not an oxidation state: in a salt it's usually smaller, and in an alloy it also counts how the atoms share the space.", "Our own script averages the atoms' charges, and gives any maximum of the density on a bond between two like atoms of a non-metal or metalloid to those atoms.", "The values leave out spin–orbit coupling.", "The remaining notes are on the crystal's structure and ground state.", "The gap of a halide in r²SCAN+rVV10 is typically 25 to 35% too narrow, by our tests.", "With spin–orbit coupling a gap in r²SCAN+rVV10 is usually too narrow, so it needn't be nearer the real one than the gap without."], "values": {"mean_charges_e": {"K": 0.84, "Ba": 1.52, "Sr": 1.56, "I": -0.79}, "mean_basin_volumes_Å3": {"K": 23.1, "Ba": 29.8, "Sr": 20.8, "I": 60.7}}, "structure": {"cell": {"a": 8.682, "c": 22.49}, "sites": [["K", "3a", 0, 0, 0], ["K", "3a", 0, 0, 0.4958], ["Ba", "3a", 0, 0, 0.2033], ["Sr", "3a", 0, 0, 0.6999], ["I", "9b", 0.0429, 0.3453, 0.7719], ["I", "9b", 0.0468, 0.6795, 0.2735]], "relaxed_in": "r²SCAN+rVV10", "starting_structure": "a calculated one from the Alexandria database"}, "ground_state": {"method": "r²SCAN+rVV10", "program": "our DFT code", "energy_above_hull_meV_per_atom": 57, "magnetic_order": "none"}, "notes_on_the_results": {"notes": ["The basins leave out 6% of the cell, where the density is under 0.001 electrons per bohr³."]}, "run_times": {"this_property": ["Our DFT code, r²SCAN+rVV10 single point with Bader charges (10 atoms, 98 k-points): 90 s on 4 vCPUs (Intel Xeon)."]}}